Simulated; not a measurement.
{"title": "A matched pair for the selective deposition of Ru: RuO₄, with no inhibitor, on Rh(111) and on SiO₂", "precursor": "RuO₄ [ruthenium tetroxide]", "co-reactant": "H₂ [hydrogen]", "series": ["Selective deposition: RuO₄ [ruthenium tetroxide], with no inhibitor, on two surfaces. The first is each member in turn, and the second is amorphous SiO₂ with 4.1 OH per nm²", "Selective deposition: each precursor, with no inhibitor, on two surfaces. The first is bare Rh(111), and the second is amorphous SiO₂ with 4.1 OH per nm²"], "method": "Plane-wave PAW DFT, on periodic slabs. Learned potentials quenched any glass and proposed the poses and paths, and r²SCAN+rVV10 refined the lowest, so it gives the structures, bond lengths and charges. The other functionals' energies are single points on those structures, with hybrids only where the slab has a gap. A lower pose or path may exist, and only a few sorts of first reaction were searched.", "known_errors": "Such calculations failed our test of whether they predict a measured selectivity. A kinetic rule, which we fixed beforehand, turned their energies into a call of growth on one surface, on the other, or with no selectivity. It was right for 22 of 50 published cases (44%), where always saying “no selectivity” is right for 25. Of the 25 selective cases it got 6 and had 3 backwards, and it called 9 of the other 25 selective. Where all the functionals agreed it was right for 19 of 38. On 24 further cases it got 11, as does that same guess. This tests the slabs, the energies and that rule together, and says nothing of any one energy's accuracy. The simpler comparisons of rates that are given here weren't tested themselves, and neither they nor the methods' agreement should be read as a forecast of whether or where a film grows. Each surface is one small, ideal patch, which is taken to stay as it is. A rate is that of the most reactive site that was found, however scarce, so a face with few such sites can seem as reactive as one with many. Steps, grain boundaries, dirt, later reactions, the precursor's decomposition in the gas and the growth of nuclei are left out, so a ratio of first steps' rates isn't a film's selectivity. This method's transition states missed our check against measurements: r²SCAN+rVV10 put 18 of 19, mostly of small molecules on silicon and metals, lower against the gas than experiments do, and was off by 0.38 eV on average (76% of their mean size, or 3.7 decades in a rate at 250 °C), and rev-vdW-DF2 by 0.30 eV (59%). A second check judged r²SCAN+rVV10's mean errors by pass marks that we fixed beforehand. Its measurements are mostly of small molecules, and its desorptions mostly of weakly bound ones, near 200 K. The 55 free-energy barriers to desorption from metals were 22% off, mostly too high, which passes, but is no better than guessing one value for all (rev-vdW-DF2 was 30% off, mostly too low, and misses). Without Au and Ag r²SCAN+rVV10's error is 32%, which would miss. The 31 on bare oxides and graphite were 18% off, which passes (rev-vdW-DF2 was 29% off, and misses). The 20 prefactors of desorption were 1.5 decades off, mostly too high, which only just passes, but is no better than guessing one value for all. The 16 free-energy barriers to a first reaction on metals were 26% off, mostly too low, which misses (rev-vdW-DF2 was 26% off, mostly too low, and misses). The 14 free-energy barriers to a layer's decomposition on metals were 51% off, mostly too high, which misses, and is no better than guessing one value for all (rev-vdW-DF2 was 50% off, and misses). The worst was four times too high, in a perfect layer that left its fragments no free site, and 3 more layers gave no value. The 10 chances that a precursor reacts at a collision were 4.2 decades off, too high in 8, which misses, and is no better than guessing one value for all (rev-vdW-DF2 was 4.0 decades off, too high in 8, and misses). About half of those references are our estimates from the dose that saturates a face, whereas the calculation is for its best site. The 12 chances that H₂ or CH₄ reacts at a collision with a metal were 1.6 decades off, too high in 12, which passes (rev-vdW-DF2 was 1.0 decades off, too high in 10, and passes). The 43 full layers' densities were 27% off, which misses. On metals the outcome was right for 42 of 43 molecules that react on heating, and 18 of 27 that leave whole, which misses. Another 5 of its slowest cases hadn't ended. No rate was checked for a precursor of Mo, Ru or Hf, on a native oxide, or for any precursor on a layer. The SiO₂ slab isn't in its lowest form. The values here count from the slab as it was prepared, unless they say otherwise.", "definitions": "Energies are electronic ones, in eV, with no zero-point term. A binding energy, a top and a reaction energy count from the surface and the molecule apart, and are negative where they lie lower. A reaction's top is its highest saddle, or what stands in for one, and its products may lie higher still. Its barrier is that top above the whole molecule's bound state, as it's given. No barrier was searched between that state and the gas or a path's start, so the desorption barrier is taken as the binding's size. A reaction's values are those of the site where its path was followed, and its product may lie lower at another. A table of the fastest reaction's rates takes each method's own fastest at each temperature. A star marks what is bound to the surface, and ·H a molecule or ligand that has taken up a hydrogen.", "rates": {"about": "Rates are by transition-state theory, from each named method's energies on r²SCAN+rVV10's structures, with a value for each temperature. The spread is the range of the methods' logarithms. rev-vdW-DF2 and optB88-vdW are close kin, so their agreement shows little. Gases are ideal, with their translation, rigid rotation, symmetry number and spin. Calculated vibrations are r²SCAN+rVV10's harmonic ones, of the whole molecule and of the surface's light atoms that it engages. A small imaginary one counts as real, and any under 50 cm⁻¹ is raised to that. Every site is taken to cover 0.2 nm², to match the calculated one, to ignore its neighbours and to trap each molecule that strikes it while it's empty. Desorption follows from that by detailed balance. “At once” marks a constant over kT/h, about 10¹³ s⁻¹, where this theory fails and no spread is given. A reaction's rate is how fast an unreacted site is converted for good, if that were its only reaction. A product can fall back until its by-product leaves, or until a further step uses it up, which is assumed to take a second. Only the time that a site spends unreacted is counted, so a rate can exceed that step's. A reaction with no barrier, whose product lies below the bound molecule, is taken straight from the gas, with no wait as that molecule, so its rate is an upper limit. An H atom that splits off an arriving molecule on a metal is assumed not to return. The rate includes the wait for a molecule, so it can't exceed the collisions, and methods that all reach that limit may still differ on the barrier. Tunnelling, other conformers and a weakly bound molecule's free gliding are left out, so the spread isn't the whole error. These are single steps on an ideal face, and not rates of growth.", "celsius": [150, 250, 350], "pressures_Pa": {"precursor": 10, "co-reactant": 100}}, "surfaces": {"Rh(111)": {"is": "bare Rh(111)", "note": "In r²SCAN+rVV10 this slab is slightly lower with weak magnetic moments, which are probably an artefact of the functional.", "work_function_eV": {"r²SCAN+rVV10": 5.22}}, "SiO₂": {"is": "amorphous SiO₂ with 4.1 OH per nm²", "note": "This is one patch of 1.5 nm² of one glass, whose sites differ from each other and from other patches'. It has strained small rings, and hollows about 5 Å deep.", "slab's_band_edges_from_the_vacuum_eV": {"r²SCAN+rVV10": {"highest_filled": -8.15, "lowest_empty": -1.93}, "HSE06-D3(BJ)": {"highest_filled": -9.09, "lowest_empty": -1.75}}}}, "precursor_on_the_clean_surfaces": {"Rh(111)": {"cell": "0.99 nm², 64 atoms before the gas, 3×3 k-points and 540 eV", "doubts": ["Some of these results are doubtful; see the notes after them."], "whole_molecule": {"held_by": "3 bonds between its Ru and the face's Rh and 7 bonds between its O and the face's Rh", "shortest_distances_Å": {"its Ru to the face's Rh": 2.41, "its O to the face's Rh": 2.02}, "its_most_stretched_bond": "Ru–O, by 21%", "bader_charge_of_the_bound_molecule_e": -1.58, "binding_energy_eV": {"r²SCAN+rVV10": -3.52, "rev-vdW-DF2": -2.78, "optB88-vdW": -2.79, "spread": "0.74 eV (21%)"}, "vibrations": "calculated", "desorption": {"log10_prefactor_per_second_at_250_C": 17.1, "log10_rate_constant_per_second": {"r²SCAN+rVV10": [-24.1, -16.2, -10.9], "rev-vdW-DF2": [-15.3, -9.1, -4.9], "optB88-vdW": [-15.4, -9.2, -5.0], "spread": [8.8, 7.1, 6.0]}}}, "fastest_reaction_by_r²SCAN+rVV10_at_250_C": {"equation": "RuO₄ → RuO₃* + O*", "doubts": ["Some of these results are doubtful; see the notes after them."], "sort": "scission of its Ru–O bond", "lengths_at_its_top_Å": {"Ru–O, parting": 2.41}, "bader_charge_of_the_gas's_atoms_at_its_end_e": -1.69, "barrier_eV": {"r²SCAN+rVV10": 0.06, "rev-vdW-DF2": 0.03, "optB88-vdW": 0.02, "spread": "0.04 eV"}, "top_eV": {"r²SCAN+rVV10": -3.45, "rev-vdW-DF2": -2.75, "optB88-vdW": -2.77, "spread": "0.70 eV (20%)"}, "reaction_energy_eV": {"r²SCAN+rVV10": -4.35, "rev-vdW-DF2": -3.61, "optB88-vdW": -3.6, "spread": "0.75 eV (17%)"}, "vibrations": "calculated", "log10_prefactor_per_second_at_250_C": 12.7, "notes_on_the_results": {"doubts": ["Another proposed path, which might be lower, came to nothing in DFT.", "One of its bonds parts where no saddle was located, so its saddle is that of another stage.", "Its reaction energy is that of a lower form of the product, to which no way was calculated."]}}, "log10_rate_of_the_fastest_reaction_per_site_per_second": {"r²SCAN+rVV10": [4.3, 4.3, 4.2], "rev-vdW-DF2": [4.3, 4.3, 4.2], "optB88-vdW": [4.3, 4.3, 4.2], "spread": [0.0, 0.0, 0.0]}, "notes_on_the_results": {"doubts": ["The bound molecule has a bond far longer than in the gas (Ru–O, by 21%), so it's only loosely called whole."]}}, "SiO₂": {"cell": "1.45 nm², 101 atoms before the gas, 1×1 k-points and 540 eV", "whole_molecule": {"held_by": "no bond or hydrogen bond, going by distances", "shortest_distances_Å": {"its Ru to the face's O": 3.24}, "bader_charge_of_the_bound_molecule_e": -0.02, "binding_energy_eV": {"r²SCAN+rVV10": -0.64, "rev-vdW-DF2": -0.49, "optB88-vdW": -0.7, "HSE06-D3(BJ)": -0.7, "ωB97M-V": -0.62, "spread": "0.21 eV (33%)"}, "vibrations": "calculated", "desorption": {"log10_prefactor_per_second_at_250_C": 15.2, "log10_rate_constant_per_second": {"r²SCAN+rVV10": [8.9, 10.1, 10.9], "rev-vdW-DF2": [10.6, 11.5, 12.1], "optB88-vdW": [8.2, 9.5, 10.4], "HSE06-D3(BJ)": [8.2, 9.6, 10.5], "ωB97M-V": [9.1, 10.3, 11.1], "spread": [2.4, 2.0, 1.7]}}}, "fastest_reaction_by_r²SCAN+rVV10_at_250_C": {"equation": "O–H* + RuO₄ → O–RuO₃(OH)*", "doubts": ["Some of these results are doubtful; see the notes after them."], "sort": "addition of the face's O–H to its oxo ligand", "lengths_at_its_top_Å": {"O–H, parting": 1.39, "H–O, forming": 1.07, "Ru–O, forming": 2.22}, "bader_charge_of_the_gas's_atoms_at_its_end_e": -0.1, "barrier_eV": {"r²SCAN+rVV10": 1.28, "rev-vdW-DF2": 1.2, "optB88-vdW": 1.24, "HSE06-D3(BJ)": 1.5, "ωB97M-V": 1.59, "spread": "0.39 eV (30%)"}, "top_eV": {"r²SCAN+rVV10": 0.64, "rev-vdW-DF2": 0.71, "optB88-vdW": 0.53, "HSE06-D3(BJ)": 0.81, "ωB97M-V": 0.97, "spread": "0.44 eV (69%)"}, "reaction_energy_eV": {"r²SCAN+rVV10": 0.51, "rev-vdW-DF2": 0.62, "optB88-vdW": 0.41, "HSE06-D3(BJ)": 0.64, "ωB97M-V": 0.67, "spread": "0.26 eV (51%)"}, "vibrations": "calculated", "log10_prefactor_per_second_at_250_C": 11.0, "notes_on_the_results": {"doubts": ["By r²SCAN+rVV10 at 250 °C its product mostly falls back, so its rate rests on the assumed further step, and would be higher if that is quicker."]}}, "log10_rate_of_the_fastest_reaction_per_site_per_second": {"r²SCAN+rVV10": [-19.1, -17.8, -16.9], "rev-vdW-DF2": [-20.4, -18.8, -17.7], "optB88-vdW": [-17.9, -16.8, -16.0], "HSE06-D3(BJ)": [-20.7, -19.1, -17.9], "ωB97M-V": [-21.1, -19.4, -18.2], "spread": [3.2, 2.6, 2.2]}}}, "co_reactant_on_the_clean_surface": {"Rh(111)": {"cell": "0.99 nm², 64 atoms before the gas, 3×3 k-points and 510 eV", "doubts": ["Some of these results are doubtful; see the notes after them."], "whole_molecule": {"held_by": "2 bonds between its H and the face's Rh", "shortest_distances_Å": {"its H to the face's Rh": 1.63}, "its_most_stretched_bond": "H–H, by 31%", "bader_charge_of_the_bound_molecule_e": 0.01, "binding_energy_eV": {"r²SCAN+rVV10": -0.64, "rev-vdW-DF2": -0.45, "optB88-vdW": -0.37, "spread": "0.27 eV (42%)"}, "vibrations": "calculated", "desorption": {"log10_prefactor_per_second_at_250_C": 14.1, "log10_rate_constant_per_second": {"r²SCAN+rVV10": [7.0, 8.4, 9.3], "rev-vdW-DF2": [9.2, 10.2, 10.8], "optB88-vdW": [10.2, 11.0, 11.5], "spread": [3.2, 2.6, 2.2]}}}, "fastest_reaction_by_r²SCAN+rVV10_at_250_C": {"equation": "H₂ → H* + H*", "doubts": ["Some of these results are doubtful; see the notes after them."], "sort": "scission of its H–H bond", "bader_charge_of_the_gas's_atoms_at_its_end_e": -0.37, "reaction_energy_eV": {"r²SCAN+rVV10": -1.24, "rev-vdW-DF2": -1.01, "optB88-vdW": -0.87, "spread": "0.37 eV (30%)"}, "vibrations": "calculated", "notes_on_the_results": {"doubts": ["No barrier was found on the path to its product. By r²SCAN+rVV10 at 250 °C its H could return within a second, so its rate holds only if that H is carried off."]}}, "log10_rate_of_the_fastest_reaction_per_site_per_second": {"r²SCAN+rVV10": [6.3, 6.2, 6.2], "rev-vdW-DF2": [6.3, 6.2, 6.2], "optB88-vdW": [6.3, 6.2, 6.2], "spread": [0.0, 0.0, 0.0]}, "notes_on_the_results": {"doubts": ["The bound molecule has a bond far longer than in the gas (H–H, by 31%), so it's only loosely called whole."]}}}, "comparison": {"about": "These are calculated steps on ideal slabs, and no forecast of whether or where a film grows, even where the methods agree. A rule that we built on such steps called 22 of 50 published cases of selective deposition rightly (44%), where always saying “no selectivity” gets 25. What follows comes from the same states as the rates above. The precursor's uptake is how often an empty site gains it for at least a second. Where the bound molecule stays that long, every collision is assumed to count, less any that a calculated saddle before that state turns back. Otherwise it's the collisions times the chance of its likeliest reaction that leaves its central atom there. It has a range where a product can fall back or carry that atom off, or where the whole molecule, if it ignored its neighbours, would fill most sites but leaves within a second, as the further step that uses that state up takes a second or no time. Where r²SCAN+rVV10 has a by-product leave within that second, its calculated exit is the further step, and gives no range.", "log10_of_the_precursor's_uptake_on_Rh(111)_over_that_on_SiO₂": {"r²SCAN+rVV10": ["11.3 to 23.4", "10.0 to 22.0", "9.1 to 21.1"], "rev-vdW-DF2": ["12.2 to 24.7", "10.7 to 23.1", "9.6 to 21.9"], "optB88-vdW": ["10.1 to 22.2", "9.0 to 21.1", "8.2 to 20.3"], "spread": [2.5, 2.0, 1.6]}, "at_250_C": "By r²SCAN+rVV10, on Rh(111) the precursor binds by 3.5 eV and stays, and is assumed to be taken up at every collision, which is an upper limit, as any barrier on its way in is left out. On Rh(111) its bound state already has a bond far longer than in the gas, and so is partly reacted. On SiO₂ the precursor is taken up by reacting (O–H* + RuO₄ → O–RuO₃(OH)*), at under 10^-10 s⁻¹, or at about 10^-6 s⁻¹ if that product, which can fall back, is used up at once. Its calculated uptake is at least tenfold faster on Rh(111) by all 3 methods."}, "run_times": {"about": "Measured hours of all the calculations that this pair draws on, most of which other records share. A card is a GPU.", "programs": ["dft", "dft", "PET-MAD-S 1.6.0", "simple-dftd3 1.7"], "r²SCAN+rVV10": {"core_hours": 436.13}, "rev-vdW-DF2": {"core_hours": 14.96}, "optB88-vdW": {"core_hours": 17.88}, "HSE06-D3(BJ)": {"core_hours": 0.04, "card_hours": 0.03}, "ωB97M-V": {"core_hours": 0.08, "card_hours": 0.05}, "searches, and other runs": {"core_hours": 63.29, "card_hours": 0.03}}}